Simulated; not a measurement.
{"material": "HfO2, as a (001) film at -1% biaxial strain", "series": ["Fluorite oxides, in a cell of 32 formula units, as a (001) film at -1% strain: the host changes", "HfO2, in a cell of 32 formula units, as a (001) film: the strain changes", "HfO2, in a cell of 32 formula units, as a film at -1% strain: the film's plane changes"], "method": "Plane-wave PAW DFT in our DFT code, with static nuclei, in a neutral periodic cell of 32 formula units, Hf32O64. Structures were searched with the learned potential PET-MAD, which also proposed the steps, and relaxed on r²SCAN+rVV10's forces at the k-point (¼, ¼, ¼). Values in r²SCAN, PBEsol and LDA are each relaxed again in that functional, on its own lattice, and HSE06's are single points on the r²SCAN+rVV10 structures. Energies, gaps and charges are taken on four k-points that include Γ, after a search for lower electronic states, which also tries spin in the main method, and in the others if the gap is narrow. A gap is between the last filled and the first empty level there, a defect's included. The smooth cutoff is centred at 570 eV, or 510 eV in HSE06. The film is a bulk cell with no surfaces, whose plane is held at this strain from the same composition's stress-free polar phase (positive is tensile). It can stretch and shear out of that plane. The polar phase's long axis is a, its polar and spacer layers alternate along b, and its polar axis is c. Space groups are those of the pure oxides. Each phase was tested for a plateau by relaxing its atoms further, towards 0.001 eV/Å, and then its cell if they moved, and any fall of over 0.5 meV per formula unit was kept. The RPA (with screening to 400 eV) and G₀W₀ are single points on r²SCAN's orbitals, with the r²SCAN+rVV10 structures folded back to their small cells (4×4×4 k-points for 12 atoms). Coordinations are Hoppe's effective ones, with their weighted bond lengths. Each rival phase is clamped to the same plane, in the lowest of the orientations that fit it best. The polar phase has the film's named orientation, and is listed again in its own lowest one, which is the fair match for its rivals. Lattices are in the first one's axes. The other methods keep the main one's orientations, which needn't be their lowest, as the functionals differ in how far they favour a denser one. A phase that wasn't found may last in an orientation that fits less well. Two cells' levels are lined up by the mean electrostatic potential at their O atoms. There is no vibrational, surface or interface energy.", "known_errors": ["The checks against measurements give mean differences, for r²SCAN+rVV10 unless another method is named. Our marks were set beforehand. A value's is in brackets, and changes between compositions or stresses have to be within 50% of their size, with 80% going the right way.", "The polar phase's lattice constants, against measured ones of HfO2 with Ce, Y or Zr and of ZrO2: 0.6% off on 16 values (mark 1%). This met our marks.", "The HSE06 gap, against a film of Hf0.5Zr0.5O2: 6% too high on 1 value (mark 10%). This met our marks.", "The tetragonal phase's energy over the monoclinic's at 0 K, against the heats of that change in hot HfO2 and ZrO2: 28% too high on 2 values (mark 30%); the change is 98% off. This missed our marks.", "Whether the dopants with which one lab found a high remanent polarisation (Y, La, Sr, Ba, Nd, Sm and Er) favour polar over monoclinic HfO2, at 6.25%, more than those with a low one (Al, Ga, In, Mg, Co and Ni): 42 of 42 pairs go the right way. This met our marks. The order within either group wasn't tested.", "Which way HfO2's phases move with more Y, Sr, Ba, Mg or Ce, against experiment: 5 of 6 go the right way. This met our marks. The wrong one is Mg's.", "Other dopants weren't checked, nor the effects of vacancies or strain.", "VASP's r²SCAN+rVV10 differs by 6% on 23 energies (of 36 meV per formula unit on average).", "In undoped crystals, on 33 energies (of 47 meV per formula unit on average), the differences from the RPA are 6% for r²SCAN+rVV10, 33% for r²SCAN, 13% for PBEsol, 35% for LDA and 50% for HSE06.", "A doped cell's stress-free phases are searched twice, the second time harder. So a lower form may remain.", "Another quasi-random arrangement of the dopants changed 84 energies between phases by 24% on average, and 28 meV per formula unit at most."], "energy_over_the_polar_phase_meV_per_formula_unit": {"monoclinic (P2₁/c)": {"r²SCAN+rVV10": -36.7, "r²SCAN": -52.2, "PBEsol": -52.2, "LDA": -41.6, "HSE06": -56.5, "RPA@r²SCAN": -34.5, "methods_agree_on_the_sign": "yes"}, "antipolar orthorhombic (Pbca)": {"r²SCAN+rVV10": -25.7, "r²SCAN": -22.4, "PBEsol": -22.3, "LDA": -23.8, "HSE06": -22.1, "methods_agree_on_the_sign": "yes"}, "tetragonal (P4₂/nmc)": {"r²SCAN+rVV10": 82.8, "r²SCAN": 84.7, "PBEsol": 76.3, "LDA": 69.3, "HSE06": 76.5, "RPA@r²SCAN": 75.0, "methods_agree_on_the_sign": "yes"}, "non-polar orthorhombic (Pbcn)": {"r²SCAN+rVV10": 58.6, "r²SCAN": 14.4, "PBEsol": 55.4, "LDA": 114.1, "HSE06": -17.6, "RPA@r²SCAN": 56.6, "methods_agree_on_the_sign": "no"}, "best-oriented polar": {"r²SCAN+rVV10": 0.0, "r²SCAN": 0.0, "PBEsol": 0.0, "LDA": 0.0, "HSE06": 0.0, "RPA@r²SCAN": 0.0, "methods_agree_on_the_sign": "too close to tell"}}, "lowest_of_these": {"r²SCAN+rVV10": "monoclinic", "r²SCAN": "monoclinic", "PBEsol": "monoclinic", "LDA": "monoclinic", "HSE06": "monoclinic"}, "changes": {"from": "HfO2, as a (001) film at 0% biaxial strain", "the monoclinic (P2₁/c) phase's energy over that of the polar phase in the film's named orientation, in meV per formula unit": {"r²SCAN+rVV10": 2.2, "r²SCAN": 1.2, "PBEsol": 2.4, "LDA": 3.1, "HSE06": 1.6, "RPA@r²SCAN": 3.5, "methods_agree_on_the_sign": "too close to tell"}, "the antipolar orthorhombic (Pbca) phase's energy over that of the polar phase in the film's named orientation, in meV per formula unit": {"r²SCAN+rVV10": -7.1, "r²SCAN": -8.0, "PBEsol": -6.6, "LDA": -5.9, "HSE06": -11.1, "methods_agree_on_the_sign": "yes"}, "the tetragonal (P4₂/nmc) phase's energy over that of the polar phase in the film's named orientation, in meV per formula unit": {"r²SCAN+rVV10": -3.0, "r²SCAN": -1.2, "PBEsol": -3.9, "LDA": -7.5, "HSE06": -4.7, "RPA@r²SCAN": -8.0, "methods_agree_on_the_sign": "too close to tell"}, "the non-polar orthorhombic (Pbcn) phase's energy over that of the polar phase in the film's named orientation, in meV per formula unit": {"r²SCAN+rVV10": -24.4, "r²SCAN": -25.0, "PBEsol": -22.8, "LDA": -22.2, "HSE06": -25.0, "RPA@r²SCAN": -23.0, "methods_agree_on_the_sign": "yes"}, "the best-oriented polar phase's energy over that of the polar phase in the film's named orientation, in meV per formula unit": {"r²SCAN+rVV10": 0.0, "r²SCAN": 0.0, "PBEsol": 0.0, "LDA": 0.0, "HSE06": 0.0, "RPA@r²SCAN": 0.0, "methods_agree_on_the_sign": "too close to tell"}, "the polar phase's gap, in eV": {"r²SCAN+rVV10": 0.02, "r²SCAN": 0.01, "PBEsol": 0.01, "LDA": 0.0, "HSE06": 0.02, "G₀W₀@r²SCAN": 0.03, "methods_agree_on_the_sign": "too close to tell"}, "the polar phase's last filled and first empty levels, in eV": {"HSE06": [0.01, 0.02]}}, "phases": {"polar orthorhombic (Pca2₁)": {"search": "PET-MAD relaxed 1 start, of which 1 kept this phase, and r²SCAN+rVV10 refined 1.", "r²SCAN+rVV10": {"a_b_c_A": [5.179, 4.968, 5.075], "volume_per_cation_site_A3": 32.65, "by_element": {"Hf": {"coordination": 6.8, "bond_A": 2.124, "bader_charge_e": 2.73}, "O": {"coordination": 3.4, "bond_A": 2.122, "bader_charge_e": -1.36}}, "mean_anion_shifts_from_fluorite_A": {"tetragonal_along_a": 0.344, "polar_along_c": 0.294, "antipolar_along_c": 0.293}, "mean_stress_in_the_plane_GPa": -5.1}, "r²SCAN": {"a_b_c_A": [5.194, 4.98, 5.091]}, "PBEsol": {"a_b_c_A": [5.176, 4.968, 5.075]}, "LDA": {"a_b_c_A": [5.131, 4.928, 5.032]}, "gap_eV": {"r²SCAN+rVV10": 4.99, "r²SCAN": 4.99, "PBEsol": 4.39, "LDA": 4.37, "HSE06": 6.16, "G₀W₀@r²SCAN": 6.5}}, "monoclinic (P2₁/c)": {"search": "PET-MAD relaxed 4 starts, of which 4 kept this phase, and r²SCAN+rVV10 refined 3.", "r²SCAN+rVV10": {"a_b_c_A": [5.179, 4.968, 5.285], "angles_deg": [81.6, 90.0, 90.0], "volume_per_cation_site_A3": 33.63, "by_element": {"Hf": {"coordination": 6.7, "bond_A": 2.117, "bader_charge_e": 2.72}, "O": {"coordination": 3.4, "bond_A": 2.117, "bader_charge_e": -1.36}}, "mean_stress_in_the_plane_GPa": -5.3}, "r²SCAN": {"a_b_c_A": [5.194, 4.98, 5.317], "angles_deg": [81.5, 90.0, 90.0]}, "PBEsol": {"a_b_c_A": [5.176, 4.968, 5.301], "angles_deg": [81.3, 90.0, 90.0]}, "LDA": {"a_b_c_A": [5.131, 4.928, 5.248], "angles_deg": [81.3, 90.0, 90.0]}, "gap_eV": {"r²SCAN+rVV10": 4.68, "r²SCAN": 4.66, "PBEsol": 4.03, "LDA": 4.0, "HSE06": 5.8}, "last_filled_and_first_empty_levels'_shifts_from_the_polar_phase_eV": {"HSE06": [-0.05, -0.41]}}, "antipolar orthorhombic (Pbca)": {"search": "PET-MAD relaxed 3 starts, of which 3 kept this phase, and r²SCAN+rVV10 refined 3.", "r²SCAN+rVV10": {"a_b_c_A": [5.179, 4.968, 5.07], "volume_per_cation_site_A3": 32.61, "by_element": {"Hf": {"coordination": 6.9, "bond_A": 2.128, "bader_charge_e": 2.73}, "O": {"coordination": 3.5, "bond_A": 2.126, "bader_charge_e": -1.36}}, "mean_stress_in_the_plane_GPa": -3.3}, "r²SCAN": {"a_b_c_A": [5.194, 4.98, 5.083]}, "PBEsol": {"a_b_c_A": [5.176, 4.968, 5.069]}, "LDA": {"a_b_c_A": [5.131, 4.928, 5.026]}, "gap_eV": {"r²SCAN+rVV10": 4.91, "r²SCAN": 4.91, "PBEsol": 4.3, "LDA": 4.28, "HSE06": 6.08}, "last_filled_and_first_empty_levels'_shifts_from_the_polar_phase_eV": {"HSE06": [-0.13, -0.21]}}, "tetragonal (P4₂/nmc)": {"search": "PET-MAD relaxed 2 starts, of which 2 kept this phase, and r²SCAN+rVV10 refined 2.", "r²SCAN+rVV10": {"a_b_c_A": [5.179, 4.968, 5.067], "volume_per_cation_site_A3": 32.6, "by_element": {"Hf": {"coordination": 6.7, "bond_A": 2.134, "bader_charge_e": 2.74}, "O": {"coordination": 3.3, "bond_A": 2.134, "bader_charge_e": -1.37}}, "mean_stress_in_the_plane_GPa": -4.2}, "r²SCAN": {"a_b_c_A": [5.194, 4.98, 5.081]}, "PBEsol": {"a_b_c_A": [5.176, 4.968, 5.065]}, "LDA": {"a_b_c_A": [5.131, 4.928, 5.021]}, "gap_eV": {"r²SCAN+rVV10": 5.17, "r²SCAN": 5.23, "PBEsol": 4.53, "LDA": 4.45, "HSE06": 6.34}, "last_filled_and_first_empty_levels'_shifts_from_the_polar_phase_eV": {"HSE06": [-0.14, 0.04]}}, "non-polar orthorhombic (Pbcn)": {"search": "PET-MAD relaxed 1 start, of which 1 kept this phase, and r²SCAN+rVV10 refined 1.", "r²SCAN+rVV10": {"a_b_c_A": [5.179, 4.968, 5.67], "volume_per_cation_site_A3": 36.47, "by_element": {"Hf": {"coordination": 5.8, "bond_A": 2.083, "bader_charge_e": 2.74}, "O": {"coordination": 2.9, "bond_A": 2.083, "bader_charge_e": -1.37}}, "mean_stress_in_the_plane_GPa": 1.2}, "r²SCAN": {"a_b_c_A": [5.194, 4.98, 5.692]}, "PBEsol": {"a_b_c_A": [5.176, 4.968, 5.674]}, "LDA": {"a_b_c_A": [5.131, 4.928, 5.615]}, "gap_eV": {"r²SCAN+rVV10": 5.43, "r²SCAN": 5.36, "PBEsol": 4.79, "LDA": 4.88, "HSE06": 6.59}, "last_filled_and_first_empty_levels'_shifts_from_the_polar_phase_eV": {"HSE06": [-0.41, 0.02]}}, "best-oriented polar": {"search": "PET-MAD relaxed 4 starts, of which 4 kept this phase, and r²SCAN+rVV10 refined 3.", "r²SCAN+rVV10": {"a_b_c_A": [5.179, 4.968, 5.075], "volume_per_cation_site_A3": 32.65, "by_element": {"Hf": {"coordination": 6.8, "bond_A": 2.124, "bader_charge_e": 2.73}, "O": {"coordination": 3.4, "bond_A": 2.122, "bader_charge_e": -1.36}}, "mean_stress_in_the_plane_GPa": -5.1}, "r²SCAN": {"a_b_c_A": [5.194, 4.98, 5.091]}, "PBEsol": {"a_b_c_A": [5.176, 4.968, 5.075]}, "LDA": {"a_b_c_A": [5.131, 4.928, 5.032]}, "gap_eV": {"r²SCAN+rVV10": 4.99, "r²SCAN": 4.99, "PBEsol": 4.39, "LDA": 4.37, "HSE06": 6.16}, "last_filled_and_first_empty_levels'_shifts_from_the_polar_phase_eV": {"HSE06": [0.0, 0.0]}}}, "r²SCAN+rVV10_structure_of_the_polar_phase": {"cell_A": [[10.357, 0.0, 0.0], [0.0, 9.937, 0.0], [0.0, -0.002, 10.151]], "fractional_positions": {"Hf": "0.0165 0.0093 0.0000; 0.0165 0.0093 0.5000; 0.9835 0.2407 0.2500; 0.9835 0.2407 0.7500; 0.0165 0.5093 0.0000; 0.0165 0.5093 0.5000; 0.9835 0.7407 0.2500; 0.9835 0.7407 0.7500; 0.2334 0.0092 0.2500; 0.2334 0.0093 0.7500; 0.2665 0.2408 0.0000; 0.2665 0.2408 0.5000; 0.2334 0.5092 0.2500; 0.2334 0.5092 0.7500; 0.2666 0.7408 0.0000; 0.2666 0.7408 0.5000; 0.5165 0.0093 0.0000; 0.5165 0.0093 0.5000; 0.4835 0.2407 0.2500; 0.4835 0.2407 0.7500; 0.5165 0.5093 0.0000; 0.5165 0.5093 0.5000; 0.4835 0.7407 0.2500; 0.4835 0.7407 0.7500; 0.7334 0.0092 0.2500; 0.7334 0.0092 0.7500; 0.7665 0.2407 0.0000; 0.7665 0.2408 0.5000; 0.7334 0.5093 0.2500; 0.7334 0.5092 0.7500; 0.7665 0.7408 0.0000; 0.7665 0.7408 0.5000", "O": "0.1313 0.1466 0.1251; 0.1187 0.1466 0.3751; 0.1313 0.1466 0.6251; 0.1187 0.1466 0.8751; 0.0648 0.4122 0.1828; 0.1851 0.4122 0.4329; 0.0648 0.4122 0.6828; 0.1851 0.4122 0.9329; 0.1313 0.6466 0.1251; 0.1187 0.6466 0.3751; 0.1313 0.6466 0.6251; 0.1187 0.6466 0.8751; 0.0648 0.9122 0.1828; 0.1851 0.9122 0.4329; 0.0648 0.9122 0.6828; 0.1851 0.9122 0.9329; 0.3813 0.1034 0.1251; 0.3687 0.1034 0.3751; 0.3813 0.1034 0.6251; 0.3687 0.1034 0.8751; 0.3149 0.3378 0.1830; 0.4351 0.3378 0.4328; 0.3149 0.3378 0.6830; 0.4351 0.3378 0.9329; 0.3813 0.6034 0.1251; 0.3687 0.6034 0.3751; 0.3813 0.6034 0.6251; 0.3687 0.6034 0.8751; 0.3149 0.8378 0.1830; 0.4351 0.8378 0.4328; 0.3149 0.8378 0.6830; 0.4351 0.8378 0.9328; 0.6313 0.1466 0.1251; 0.6187 0.1466 0.3751; 0.6313 0.1466 0.6251; 0.6187 0.1466 0.8751; 0.5648 0.4122 0.1828; 0.6851 0.4122 0.4329; 0.5648 0.4122 0.6828; 0.6851 0.4122 0.9329; 0.6313 0.6466 0.1251; 0.6187 0.6466 0.3751; 0.6313 0.6466 0.6251; 0.6187 0.6466 0.8751; 0.5648 0.9122 0.1828; 0.6851 0.9122 0.4329; 0.5648 0.9122 0.6828; 0.6851 0.9122 0.9329; 0.8813 0.1034 0.1251; 0.8687 0.1034 0.3751; 0.8813 0.1034 0.6251; 0.8687 0.1034 0.8751; 0.8149 0.3378 0.1829; 0.9351 0.3378 0.4328; 0.8149 0.3378 0.6830; 0.9351 0.3378 0.9328; 0.8813 0.6034 0.1251; 0.8687 0.6034 0.3751; 0.8813 0.6034 0.6251; 0.8687 0.6034 0.8751; 0.8149 0.8378 0.1830; 0.9351 0.8378 0.4328; 0.8149 0.8378 0.6830; 0.9351 0.8378 0.9329"}}, "run_times": ["one phase's search with PET-MAD, and its r²SCAN+rVV10 relaxations in our DFT code, 5 runs (96 atoms): 79 to 106 s each on 4 vCPUs (AMD EPYC).", "tighter r²SCAN+rVV10 relaxations of the phases in our DFT code, 7 runs (96 atoms): 50 to 285 s each on 8 vCPUs (AMD EPYC, Intel Xeon).", "one phase's r²SCAN+rVV10 relaxations in our DFT code as a clamped film, with starts and steps from PET-MAD, 6 runs (96 atoms): 83 to 286 s each on 4 vCPUs (AMD EPYC).", "r²SCAN+rVV10 single points in our DFT code, with a search for lower electronic states and Bader charges (96 atoms): 1,858 s on 8 vCPUs (AMD EPYC).", "the phases, bands and saddle relaxed again in r²SCAN, in our DFT code, with steps from PET-MAD (96 atoms): 2,711 s on 4 vCPUs (AMD EPYC).", "tighter r²SCAN relaxations of the phases in our DFT code (96 atoms): 231 s on 8 vCPUs (AMD EPYC).", "r²SCAN single points in our DFT code, with a search for lower electronic states (96 atoms): 686 s on 8 vCPUs (AMD EPYC).", "the phases, bands and saddle relaxed again in PBEsol, in our DFT code, with steps from PET-MAD (96 atoms): 1,448 s on 4 vCPUs (AMD EPYC).", "tighter PBEsol relaxations of the phases in our DFT code (96 atoms): 634 s on 8 vCPUs (Intel Xeon).", "PBEsol single points in our DFT code, with a search for lower electronic states (96 atoms): 202 s on 8 vCPUs (AMD EPYC).", "the phases, bands and saddle relaxed again in LDA, in our DFT code, with steps from PET-MAD (96 atoms): 1,952 s on 4 vCPUs (AMD EPYC).", "tighter LDA relaxations of the phases in our DFT code (96 atoms): 151 s on 8 vCPUs (AMD EPYC).", "LDA single points in our DFT code, with a search for lower electronic states (96 atoms): 161 s on 8 vCPUs (AMD EPYC).", "HSE06 single points in our DFT code, with a search for lower electronic states (96 atoms): 81 s on one H200.", "single point with r²SCAN, then the RPA, in our DFT code, 7 runs (12 atoms): 15 to 22 s each on one H200.", "single point with r²SCAN, then the RPA, in our DFT code (12 atoms): 19 s on one H100.", "single point with r²SCAN, then GW, in our DFT code (12 atoms): 18 s on one H200."]}